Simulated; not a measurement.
{"formula": "Ti2NiPd", "space_group": "Pm", "property": "magnetic ground state among collinear orders", "method": {"name": "r²SCAN", "program": "dft", "known_error": "On metals with no moment on V to Ni or in an f shell in our tests, it told rightly whether a magnet has a net moment or is an antiferromagnet in 4 of 7, gave moments to 7 of 18 that have no magnetic order, and made weak magnets' moments several times too large. Its competing phases and elements may have used any of our builds. Put on one zero, their energies agreed within 0.13 meV per atom in nine of ten, but about one magnetic run in fifty ended in another state."}, "notes": ["The moments are spins alone, and a site's is that within a sphere whose radius is about 0.4 of its atom's shortest bond.", "A label such as Ti1 counts that element's sites, in the structure's order."], "caution": "Some of these results are doubtful; see the notes after them.", "structure": {"cell": {"a": 2.773, "b": 4.378, "c": 4.798, "beta": 96.01}, "sites": [["Ti", "1a", 0, 0, 0], ["Ti", "1b", 0.1598, 0.5, 0.6018], ["Ni", "1a", 0.6036, 0, 0.4871], ["Pd", "1b", 0.5588, 0.5, 0.1324]], "relaxed_in": "r²SCAN", "starting_structure": "a calculated one from the Open Quantum Materials Database"}, "values": {"magnetic_order": "antiferromagnetic", "kind_of_order_is_decided_in_this_method": false, "net_moment_μB_per_formula_unit": 0.0, "site_moments_μB": {"Ti1": [0.34, -0.34], "Ti2": [0.3, -0.3]}, "list_of_orders": [{"order": "the ground state's order (spins opposed in none of the Ti1–Ti2 pairs at 2.98 Å, half at 3.60 Å and all of the Ti1–Ti1 pairs at 4.81 Å)", "energy_meV_per_magnetic_atom": -0.4}, {"order": "spins opposed in half of the Ti1–Ti2 pairs at 2.98 Å, half at 3.60 Å and none of the Ti1–Ti1 pairs at 4.81 Å", "energy_meV_per_magnetic_atom": -0.2}, {"order": "spins opposed in half of the Ti1–Ti2 pairs at 2.98 Å, half at 3.60 Å and all of the Ti1–Ti1 pairs at 4.81 Å", "energy_meV_per_magnetic_atom": 0.0}, {"order": "parallel spins", "energy_meV_per_magnetic_atom": 0}]}, "ground_state": {"method": "r²SCAN", "program": "dft", "energy_above_hull_meV_per_atom": 62}, "notes_on_the_results": {"notes": ["By their coarse meshes of k-points, the list's energies can be several meV off.", "The magnetic order is undecided, since the lowest states are too close to rank with confidence. One of them has a net moment of 0.7 μB per formula unit, and the values are for another. Spins are parallel out to 3.60 Å, and opposed in all of the Ti1–Ti2 pairs at 3.61 Å and in none of the Ti1–Ti1 pairs at 4.38 Å. The spins form (001) layers 1.9 to 2.9 Å apart, two up and two down. DFT often gives a metal weak moments that the real one lacks, so this one's may not be real.", "This is the lowest state found from 13 collinear starts. The list's distances and energies, per Ti, are from rougher runs with fewer k-points, on the structure relaxed from parallel spins. With the two compared states relaxed and with the full k-points, this state lies 0.7 meV per Ti below parallel spins. The list leaves out further states, from +0.1 up."]}}